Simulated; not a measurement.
{"formula": "K3NaSe4", "space_group": "Immm", "property": "band gap", "method": {"name": "HSE06, without phonons or spin–orbit coupling, but for the values that name the coupling", "program": "dft", "known_error": "In our tests on 150 semiconductors to which it gave 1 to 4 eV, HSE06 missed the measured gap by 0.3 eV on average, and was up to about 1 eV too narrow in ionic ones."}, "notes": ["HSE06's band edges were sought on its k-mesh, at points where the ground state's bands lie at or near their edges, and where its own levels pointed to a narrower gap. So a place that symmetry doesn't fix is usually taken from those bands, and is only rough.", "Coordinates of k are in the reciprocal axes of the conventional cell."], "structure": {"cell": {"a": 4.853, "b": 5.939, "c": 17.832}, "sites": [["K", "2a", 0, 0, 0], ["K", "4j", 0.5, 0, 0.2966], ["Na", "2c", 0.5, 0.5, 0], ["Se", "8l", 0, 0.2982, 0.3758]], "relaxed_in": "r²SCAN+rVV10", "starting_structure": "a calculated one from the Alexandria database"}, "values": {"band_gap_eV": 1.27, "gap_type": "indirect", "valence_top_at": "Γ", "conduction_bottom_at": "near k = (0, 0.5, 0)", "least_direct_gap_eV": 1.74, "least_direct_gap_at": "near k = (0, 0.5, 0)", "band_gap_with_spin_orbit_eV": 1.25}, "ground_state": {"method": "r²SCAN+rVV10", "program": "dft", "energy_above_hull_meV_per_atom": 61, "band_gap_eV": 0.63, "magnetic_order": "none"}, "notes_on_the_results": {"notes": ["The gap with spin–orbit coupling is HSE06's, less the 0.02 eV that the coupling takes from the gap in r²SCAN on this structure."]}, "run_times": {"this_property": ["HSE06 single point with band energies (8 atoms, 64 k-points, bands at 3 k-points): 20 s on 16 vCPUs (AMD EPYC).", "r²SCAN single point, 2 runs (8 atoms): 7 s (36 k-points) and 14 s (200 k-points) on 4 vCPUs (Intel Xeon).", "r²SCAN single point with band energies (8 atoms, 120 k-points, bands at 109 k-points): 9 s on 16 vCPUs (Intel Xeon).", "r²SCAN single point with band energies, 2 runs (8 atoms, 120 k-points): 10 s (bands at 19 k-points) and 11 s (bands at 10 k-points) on 4 vCPUs (Intel Xeon).", "r²SCAN+SOC single point with band energies (8 atoms, 64 k-points, with a search for the band edges over many further k-points): 17 s on 16 vCPUs (Intel Xeon).", "Together these used 15 vCPU-minutes.", "Of these, the runs added for a study of the band edges with spin–orbit coupling (methods run: r²SCAN, r²SCAN+SOC) used 9.7 vCPU-minutes.", "A calculation may also rest on runs that weren't added for it."]}}